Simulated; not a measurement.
{"formula": "Ni4IrCu4", "space_group": "I4/mmm", "property": "magnetocrystalline anisotropy and orbital moments", "method": {"name": "r²SCAN with spin–orbit coupling, in the projected form, by second variation, summed by tetrahedra, without the spins' canting", "program": "dft", "known_error": "On 20 ferromagnetic metals in our tests, given their measured structures and orders, it had the measured easy direction for 16 and the anisotropy constant within a factor of two for 10, but another order can reverse its sign. r²SCAN has no unique form for spins that can tilt. On 60 random magnets with small cells, in the DFT code but with smearing, older PAW data and coarser k-meshes, the spin–orbit part in its multicollinear form, which we trust less, differed from the projected form's by a median of 21%, and had the other sign for 6."}, "notes": ["The anisotropy field is 2K/M, the magnetic hardness is √(K/μ₀M²), and the bound on the energy product is for a coercivity as large as that field.", "With so heavy an element, second variation can be a third off a self-consistent result.", "The anisotropy is for 0 K, and includes the dipolar energy. We haven't tested the orbital moments against measurements.", "The remaining notes are on the crystal's structure and ground state.", "The magnetic orders were compared without spin–orbit coupling, which is strong on Ir, and can change which is lowest."], "caution": "The crystal's structure or ground state is in some doubt; see the notes after the results.", "values": {"anisotropy_constant_MJ_per_m3": 14.5, "anisotropy_energy_meV_per_magnetic_atom": 1.9, "easy_axis": "c", "direction_is_clear_of_the_k_point_error": true, "anisotropy_field_T": 120, "magnetic_hardness_parameter": 14.13, "bound_on_the_energy_product_kJ_per_m3": 18, "spin_magnetisation_T": 0.3, "orbital_moments_μB": {"spins along c": {"Ni": 0.046, "Ir": 0.21, "Cu": -0.003}, "spins along a": {"Ni": 0.032, "Ir": 0.142, "Cu": 0.002}}}, "structure": {"cell": {"a": 7.568, "c": 3.578}, "sites": [["Ni", "8h", 0.3341, 0.3341, 0], ["Ir", "2a", 0, 0, 0], ["Cu", "8i", 0.3355, 0, 0]], "relaxed_in": "r²SCAN", "starting_structure": "a calculated one from the Alexandria database"}, "ground_state": {"method": "r²SCAN", "program": "dft", "energy_above_hull_meV_per_atom": 83, "magnetic_order": "ferromagnetic", "kind_of_order_is_decided_in_this_method": false}, "notes_on_the_results": {"notes": ["Spin–orbit coupling is added to the collinear state by second variation. In r²SCAN the spin moments within atomic spheres are Ni 0.55, Ir 0.55 μB. The magnetic atoms are taken to be those of Ni and Ir.", "The easy axis is c. Spins at right angles to it, along a, cost 1.86 meV per magnetic atom more, so K = 14.53 MJ/m³, to within about 0.85 from the k-points and how they are summed.", "In meV per magnetic atom, the energy along a less that along c is made of +1.64 from spin–orbit coupling in second variation with smearing, +0.22 from removing the smearing and +0.00 from the dipolar fields between the atoms (without a sample's shape). Half the change in each element's spin–orbit energy is Ni −0.21, Ir +1.54, Cu −0.05. That splits what two elements cause together equally between them, and would add up to the first part if second order were exact.", "Orbital moments are means over a site's atoms, projected on orthogonalised (Löwdin) atomic orbitals, in second variation, and positive where parallel to the atom's spin.", "The dipolar part is summed over the spin density of the run without spin–orbit coupling. It leaves out each atom's field on itself, taking an atom to be all the points that lie nearest to it.", "In its projected form, r²SCAN sees the spin density only along the direction that is being tested, so a tilt of the spins away from that direction has no exchange field. Symmetry lets the spins cant when they lie along some of these directions. The projected form leaves out the energy of that canting, which can exceed the whole anisotropy, and reverse its sign.", "The finest k-mesh has 10,125 points. The directions' energies are summed on it by tetrahedra, which have no smearing but converge more slowly with the k-mesh. The density, the spin and orbital moments and the elements' shares have a Gaussian smearing of 0.1 eV. The PAW data and the cutoff, of 627 eV, are the defaults of the DFT code.", "The remaining notes are on the crystal's structure and ground state.", "The magnetic order is undecided, since the lowest states are too close to rank with confidence. DFT often gives a metal weak moments that the real one lacks, so this one's may not be real."]}, "run_times": {"this_property": ["r²SCAN single point (9 atoms, 375 k-points, spin-polarised): 31 s on 4 vCPUs (Intel Xeon).", "NumPy and SciPy, dipolar sum over the spin density: 7 s on 4 vCPUs (Intel Xeon).", "r²SCAN single point with force-theorem magnetic anisotropy, continued from the converged state, 2 runs (9 atoms, 375 k-points, spin-polarised): 3.4 min (3,000-point k-mesh for the non-self-consistent bands) and 7.9 min (10,125-point k-mesh for the non-self-consistent bands) on 4 vCPUs (Intel Xeon).", "Together these used 48 vCPU-minutes."]}}